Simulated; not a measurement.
{"formula": "Cs2NiVS4", "space_group": "C2/c", "property": "effective masses", "method": {"name": "r²SCAN+rVV10 without spin–orbit coupling or phonons, as the bare bands' conductivity masses, averaged over each edge's carriers at 300 K", "program": "The DFT code and BoltzTraP2 26.3.1"}, "notes": ["A carrier's mass is the harmonic mean over directions.", "The distance to the next band is the least at one k-point, among the states within 0.1 eV of the edge.", "The masses are averaged over magnetic domains.", "The moments are held in their order, which a real crystal may have lost at 300 K. Another order, even of nearly the same energy, can halve or double a heavy mass.", "Values are capped at 50 mₑ. A heavier mass is only rough, and the interpolation's noise can make it far too light.", "The remaining notes are on the crystal's structure and ground state.", "r²SCAN's large moments can open a gap in a chalcogenide or pnictide of Fe, Co or Ni that is really a metal, as FeSe is, though a real gap may also be over twice as wide.", "r²SCAN+rVV10 can choose the wrong magnetic order, or give one to a crystal that really has none."], "caution": "Some of these results are doubtful; see the notes after them.", "values": {"electron_mass_mₑ": 11, "electron_masses_by_direction_mₑ": {"along b": 7.6, "at 20° from the normal to the ab plane": 12, "at 20° from a": 20}, "electron_density_of_states_mass_mₑ": 8.6, "effective_density_of_conduction_states_at_300_K_per_cm3": 6.3e+20, "distance_to_the_next_conduction_band_of_its_spin_eV": 0.0, "hole_mass_mₑ": 11, "hole_masses_by_direction_mₑ": {"along b": 4.5, "at 13° from the normal to the bc plane": 30, "at 13° from c": "over 50"}, "hole_density_of_states_mass_mₑ": 13, "effective_density_of_valence_states_at_300_K_per_cm3": 1.2e+21, "distance_to_the_next_valence_band_of_its_spin_eV": 0.0}, "structure": {"cell": {"a": 13.649, "b": 5.372, "c": 13.752, "beta": 117.78}, "sites": [["Cs", "8f", 0.164, 0.2413, 0.0816], ["Ni", "4e", 0, 0.0043, 0.25], ["V", "4e", 0, 0.4955, 0.25], ["S", "8f", 0.0767, 0.2597, 0.6788], ["S", "8f", 0.1227, 0.2597, 0.3748]], "relaxed_in": "r²SCAN+rVV10", "starting_structure": "a calculated one from the Alexandria database"}, "ground_state": {"method": "r²SCAN+rVV10", "program": "dft", "energy_above_hull_meV_per_atom": 0, "magnetic_order": "antiferromagnetic"}, "notes_on_the_results": {"notes": ["Holes: 4.46 mₑ along b, 30.3 at 13° from the normal to the bc plane and 57 at 13° from c, with a harmonic mean of 10.9. Their density-of-states mass, with all bands and valleys, is 13.2 mₑ. At the edge's own wavevector, the next band of its spin lies 0.03 eV lower. Among the states within 0.1 eV of the edge, that vertical distance falls to zero.", "The gap of these bands, 0.56 eV, is well under HSE06's, 2.11, but HSE06 can overstate the gaps of such compounds, so either may be the nearer.", "The real crystal may be a metal, without these band edges.", "The magnetic cell is twice as large as the crystal's primitive cell. That folds the bands, so the next band can be the same one, brought from another wavevector.", "The remaining notes are on the crystal's structure and ground state.", "The crystal's relaxation began in space group Fddd with 16 atoms in the primitive cell, and didn't keep that symmetry."], "on_the_method": {"known_error": "We have no test on magnets or on bands as narrow as its electrons' and holes', whose masses depend strongly on the functional, and whose real carriers often hop as small polarons."}}, "run_times": {"this_property": ["r²SCAN+rVV10 single point with band energies, 6 runs (32 atoms, 56 k-points, spin-polarised): from 29 s (bands at 1 k-point) to 5.7 min (bands at 320 k-points) on 16 vCPUs, summing to 17 min.", "BoltzTraP2, band interpolation and Boltzmann transport (32 atoms, 14 bands, 294 irreducible k-points): 5 s on 4 vCPUs (Intel Xeon).", "Together these used 4.5 vCPU-hours."]}}